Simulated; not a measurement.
{"formula": "Cs3PaPu2S6", "space_group": "C2/m", "property": "band gap", "method": {"name": "HSE06, without phonons or spin–orbit coupling", "program": "The DFT code, with its own PAW data", "known_error": "We have no test on such magnets, and in our tests on four magnetic dioxides of actinides HSE06 missed the measured gap by 0.3 eV on average."}, "notes": ["HSE06 with spin–orbit coupling isn't set up here for magnets.", "Spin–orbit coupling, which is left out, splits a partly filled f shell, and may change this gap markedly.", "The remaining notes are on the crystal's structure and ground state.", "Few compounds of Pa have been made, so a missing competing phase is likelier than usual.", "A partly filled 5f shell has several states in r²SCAN, and a calculation can end in one that is up to 0.1 eV per atom above the lowest, with another gap and another ranking of the magnetic orders.", "The ground state's moments on protactinium and plutonium are the spins alone, without the orbital moments that spin–orbit coupling brings. The real moments on protactinium and plutonium, and their order, may be quite different, or they may vanish.", "r²SCAN puts the filled 5f levels of protactinium and plutonium too high and the empty ones too low, which can close a gap, and then makes its magnetic order unreliable.", "r²SCAN+rVV10 can give a metal moments that are too large, or that the real one lacks, and can choose the wrong order."], "caution": "The crystal's structure or ground state is in some doubt; see the notes after the results.", "structure": {"cell": {"a": 7.196, "b": 12.533, "c": 8.368, "beta": 106.79}, "sites": [["Cs", "2a", 0, 0, 0], ["Cs", "4g", 0, 0.3306, 0], ["Pa", "2d", 0, 0.5, 0.5], ["Pu", "4h", 0, 0.1665, 0.5], ["S", "4i", 0.2367, 0, 0.6854], ["S", "8j", 0.2229, 0.3382, 0.6849]], "relaxed_in": "r²SCAN+rVV10", "starting_structure": "a calculated one from the Alexandria database"}, "values": {"band_gap_eV": 0.29, "gap_type": null, "least_direct_gap_eV": null, "band_gap_with_spin_orbit_eV": null}, "ground_state": {"method": "r²SCAN+rVV10", "program": "dft", "energy_above_hull_meV_per_atom": 0, "band_gap_eV": 0.0, "band_gap_with_spin_orbit_eV": 0.0, "magnetic_order": "ferromagnetic", "kind_of_order_is_decided_in_this_method": false}, "notes_on_the_results": {"notes": ["By itself the majority spin has a gap of 0.29 eV, and the minority spin one of 3.65.", "The band edges were sought over the whole zone, but the least direct gap wasn't.", "HSE06's state is the lowest that the DFT code found in a search among other orbitals, spin states and valences, in the ground state's cell and magnetic order.", "It lies 1.6 meV per atom below the state that HSE06 reaches without a search, which has no gap.", "So the result hangs on a very small difference in energy.", "Atoms of Pu whose moments are alike in size in r²SCAN+rVV10, at about 4.98 μB, have from 4.93 to 5.40 μB in it.", "Its electrons have less symmetry than the structure, which wasn't relaxed in that state.", "A distortion would probably widen the gap.", "The search can miss a lower state, and doesn't try orders of the charges or orbitals that need a larger cell.", "The gap is from a k-mesh of 45 points, and is 2% narrower on one of 112.", "The remaining notes are on the crystal's structure and ground state.", "The magnetic order is undecided, since the lowest states are too close to rank with confidence."]}, "run_times": {"this_property": ["HSE06 single point (12 atoms, 45 k-points, spin-polarised): 97 s on 16 vCPUs (Intel Xeon).", "HSE06 search for a lower state of the electrons (12 atoms, 45 k-points, spin-polarised): 38 min on 16 vCPUs (Intel Xeon).", "HSE06 single point with a search for the band edges (12 atoms, 45 k-points, spin-polarised): 60 s on 16 vCPUs (Intel Xeon).", "HSE06 single point with a search for the band edges, on a denser k-mesh (12 atoms, 112 k-points, spin-polarised): 6.2 min on 16 vCPUs (Intel Xeon).", "Together these used 12 vCPU-hours."]}}